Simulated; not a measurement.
{"formula": "BaAsN", "space_group": "P-6m2", "property": "band gap", "method": {"name": "HSE06, without phonons or spin–orbit coupling, but for the values that name the coupling", "program": "dft", "known_error": "In our tests on 27 semiconductors to which it gave under 1 eV, HSE06 missed the measured gap by 0.2 eV on average."}, "notes": ["The change that spin–orbit coupling makes to the gap is from HSE06 made self-consistent with it.", "In our tests on 16 gaps under 4 eV, HSE06 with the coupling was 0.2 eV narrower than measured on average, and it can be 1 eV narrower in an ionic crystal."], "structure": {"cell": {"a": 5.246, "c": 6.539}, "sites": [["Ba", "1a", 0, 0, 0], ["Ba", "1d", "1/3", "2/3", 0.5], ["As", "2i", "2/3", "1/3", 0.1908], ["N", "2g", 0, 0, 0.4128]], "relaxed_in": "r²SCAN+rVV10", "starting_structure": "a calculated one from the Alexandria database"}, "values": {"band_gap_eV": 0.41, "gap_type": "indirect", "valence_top_at": "H", "conduction_bottom_at": "K", "least_direct_gap_eV": 0.81, "least_direct_gap_at": "K", "band_gap_with_spin_orbit_eV": 0.33, "least_direct_gap_with_spin_orbit_eV": 0.72}, "ground_state": {"method": "r²SCAN+rVV10", "program": "dft", "energy_above_hull_meV_per_atom": 27, "band_gap_eV": 0.1, "magnetic_order": "none"}, "run_times": {"this_property": ["HSE06 single point with band energies, 2 runs (6 atoms, 100 k-points): 22 s (bands at 3 k-points) and 24 s (bands at 4 k-points) on 16 vCPUs (AMD EPYC).", "r²SCAN+SOC single point with band energies (6 atoms, 100 k-points, with a search for the band edges over many further k-points): 7 s on 16 vCPUs (AMD EPYC).", "HSE06+SOC single point with band energies, 5 runs (6 atoms, 100 k-points): from 77 s (bands at 1 k-point) to 3.6 min (bands at 6 k-points) on 16 vCPUs (AMD EPYC), summing to 13 min.", "r²SCAN single point, 2 runs (6 atoms): 6 s (100 k-points) and 8 s (294 k-points) on 4 vCPUs (AMD EPYC).", "r²SCAN single point with band energies, 4 runs (6 atoms, 180 k-points): from 7 s (bands at 12 k-points) to 10 s (bands at 79 k-points) on 4 vCPUs (AMD EPYC), summing to 34 s.", "Together these used 3.6 vCPU-hours."]}}